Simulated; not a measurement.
{"formula": "Fe4(PO4)3", "space_group": "C2/c", "property": "electric field gradients and quadrupole couplings", "method": {"name": "r²SCAN+U (U = 2.5 eV on Fe)", "program": "dft", "known_error": "In our tests on 74 crystals, none a known magnet or with a U, 83 quadrupole couplings lay typically 10% from the measured ones, but small ones can be far off, and in four salts with nearly degenerate d orbitals Fe's Mössbauer splittings were mostly 1.6 to 3 times too large."}, "notes": ["The gradients are for atoms at rest. Vzz is the tensor's principal value of largest size. A coupling is the size of eQVzz/h, for the isotope's tabulated quadrupole moment Q (Stone, IAEA, INDC(NDS)-0833, 2021). A site's number counts its element's sites in the structure's order.", "The gradients are those of the magnetic state, whose order, uneven filling of the orbitals or slight distortion can give a site a gradient or an asymmetry that the structure's symmetry forbids. Where it makes a site's atoms differ, the largest is given. An NQR line leaves out the hyperfine field of that order, which would split it.", "The remaining notes are on the crystal's structure and ground state.", "In our tests on oxides, the gap in r²SCAN with a U missed measured ones by 0.5 eV on average, and was about as often too wide as too narrow.", "r²SCAN+U can choose the wrong magnetic order, or give one to a crystal that really has none."], "caution": "Some of these results are doubtful; see the notes after them.", "structure": {"cell": {"a": 12.143, "b": 12.539, "c": 6.526, "beta": 114.83}, "sites": [["Fe", "4e", 0, 0.0039, 0.25], ["Fe", "4e", 0, 0.2593, 0.25], ["Fe", "8f", 0.2165, 0.3434, 0.1176], ["P", "4e", 0, 0.7872, 0.25], ["P", "8f", 0.2386, 0.3887, 0.6258], ["O", "8f", 0.0435, 0.2811, 0.9633], ["O", "8f", 0.0984, 0.1318, 0.7539], ["O", "8f", 0.1238, 0.1142, 0.3242], ["O", "8f", 0.1661, 0.3368, 0.3927], ["O", "8f", 0.1983, 0.5015, 0.6336], ["O", "8f", 0.2228, 0.3186, 0.8076]], "relaxed_in": "r²SCAN+U (U = 2.5 eV on Fe)", "starting_structure": "a calculated one from the Materials Project"}, "values": {"sites": {"Fe1": {"Vzz_1e21_V_per_m2": 3.63, "asymmetry": 0.63}, "Fe2": {"Vzz_1e21_V_per_m2": 17.0, "asymmetry": 0.15}, "Fe3": {"Vzz_1e21_V_per_m2": 9.44, "asymmetry": 0.42}, "P1": {"Vzz_1e21_V_per_m2": 2.31, "asymmetry": 0.74}, "P2": {"Vzz_1e21_V_per_m2": -1.95, "asymmetry": 0.82}, "O1": {"Vzz_1e21_V_per_m2": 9.02, "asymmetry": 0.63, "Vzz_axis": "towards a neighbouring P", "isotope": "17O", "quadrupole_coupling_size_MHz": 5.58, "highest_NQR_line_MHz": 1.57}, "O2": {"Vzz_1e21_V_per_m2": 7.85, "asymmetry": 0.76, "Vzz_axis": "towards a neighbouring P", "isotope": "17O", "quadrupole_coupling_size_MHz": 4.86, "highest_NQR_line_MHz": 1.34}, "O3": {"Vzz_1e21_V_per_m2": 9.33, "asymmetry": 0.44, "Vzz_axis": "towards a neighbouring P", "isotope": "17O", "quadrupole_coupling_size_MHz": 5.78, "highest_NQR_line_MHz": 1.67}, "O4": {"Vzz_1e21_V_per_m2": 9.42, "asymmetry": 0.71, "Vzz_axis": "towards a neighbouring P", "isotope": "17O", "quadrupole_coupling_size_MHz": 5.83, "highest_NQR_line_MHz": 1.62}, "O5": {"Vzz_1e21_V_per_m2": 9.84, "asymmetry": 0.09, "Vzz_axis": "towards a neighbouring P", "isotope": "17O", "quadrupole_coupling_size_MHz": 6.09, "highest_NQR_line_MHz": 1.82}, "O6": {"Vzz_1e21_V_per_m2": 9.64, "asymmetry": 0.57, "Vzz_axis": "towards a neighbouring P", "isotope": "17O", "quadrupole_coupling_size_MHz": 5.97, "highest_NQR_line_MHz": 1.69}}}, "ground_state": {"method": "r²SCAN+U", "program": "dft", "energy_above_hull_meV_per_atom": 19, "magnetic_order": "antiferromagnetic"}, "notes_on_the_results": {"notes": ["By Löwdin's projections, O4's p orbital along the axis of Vzz holds 1.58 electrons, and the two across it 1.81 each on average; O5's p orbital along the axis of Vzz holds 1.58 electrons, and the two across it 1.80 each on average; O6's p orbital along the axis of Vzz holds 1.58 electrons, and the two across it 1.81 each on average. These counts move charge from anions to cations, so they compare only between sites with like neighbours, and to about 0.03 electron. In our tests such counts followed large changes of a gradient, but not always those of about 10%.", "Where the asymmetry is near 1, Vzz's sign and axis say little.", "The remaining notes are on the crystal's structure and ground state.", "The electrons with a U may settle in several states, and this is the lowest that a search found in this cell."]}, "run_times": {"this_property": ["r²SCAN+U single point with electric field gradients (76 atoms, 112 k-points, spin-polarised): 4.8 min on 32 vCPUs (Intel Xeon).", "r²SCAN+U single point (76 atoms, 112 k-points, spin-polarised): 6.8 min on 32 vCPUs (Intel Xeon).", "Together these used 6.2 vCPU-hours."]}}